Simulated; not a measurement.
{"formula": "Sr7SnN6", "space_group": "Pbcn", "property": "spin–orbit splittings at the band edges", "method": {"name": "r²SCAN with spin–orbit coupling", "program": "dft", "known_error": "In our tests on 11 semiconductors with no atom heavier than tellurium, r²SCAN's split-off energies were typically 5% under the measured ones (in Carrier and Wei, arXiv:cond-mat/0403409), while its gaps are usually too narrow, and its spin splittings have had only one test against measurement (Sakano et al., arXiv:1205.3005)."}, "notes": ["The bands, and so the gap, were made self-consistent with spin–orbit coupling, with no atom moved.", "The crystal has an inversion, which with time reversal keeps every level twofold, so no band's spins are split.", "Coordinates of k are in the reciprocal axes of the conventional cell.", "The remaining notes are on the crystal's structure and ground state.", "The gap in r²SCAN is typically 20 to 30% too narrow, by our tests."], "values": {"r²SCAN_gap_without_the_coupling_eV": 1.45, "r²SCAN_gap_with_the_coupling_eV": 1.45, "valence_top_at": "near k = (0, 0.33, 0)", "conduction_bottom_at": "Γ", "valence_spin_splitting_meV": 0, "valence_spin_splitting_coefficient_α_eV_Å": 0, "conduction_spin_splitting_meV": 0, "conduction_spin_splitting_coefficient_α_eV_Å": 0}, "structure": {"cell": {"a": 11.758, "b": 6.643, "c": 14.096}, "sites": [["Sr", "4c", 0, 0.0612, 0.25], ["Sr", "8d", 0.0355, 0.2308, 0.5212], ["Sr", "8d", 0.2079, 0.3976, 0.1149], ["Sr", "8d", 0.2337, 0.3437, 0.8723], ["Sn", "4c", 0, 0.5661, 0.25], ["N", "8d", 0.0573, 0.3819, 0.3601], ["N", "8d", 0.1336, 0.2471, 0.7038], ["N", "8d", 0.165, 0.0931, 0.9938]], "relaxed_in": "r²SCAN", "starting_structure": "a calculated one from the Materials Project"}, "ground_state": {"method": "r²SCAN", "program": "dft", "energy_above_hull_meV_per_atom": 28, "magnetic_order": "none"}, "notes_on_the_results": {"notes": ["Without the coupling, neither edge is a threefold level that lies clear of the other bands, so no split-off energy is given."]}, "run_times": {"this_property": ["r²SCAN+SOC single point with band energies (56 atoms, 8 k-points, with a search for the band edges over many further k-points): 2.0 min on 16 vCPUs (Intel Xeon)."]}}